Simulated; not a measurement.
{"formula": "C28H22Cl2CuN6O2S2", "space_group": "P-1", "property": "effective masses", "method": {"name": "r²SCAN+rVV10 without spin–orbit coupling or phonons, as the bare bands' conductivity masses, averaged over each edge's carriers at 300 K", "program": "The DFT code and BoltzTraP2 26.3.1"}, "notes": ["A carrier's mass is the harmonic mean over directions.", "The distance to the next band is the least at one k-point, among the states within 0.1 eV of the edge.", "A density-of-states mass is that of one band with both spins which would hold as many carriers.", "The moments are held in their order, which a real crystal may have lost at 300 K. Another order, even of nearly the same energy, can halve or double a heavy mass.", "Values are capped at 50 mₑ. A heavier mass is only rough, and the interpolation's noise can make it far too light.", "Coordinates of k are in the reciprocal axes of the conventional cell.", "The remaining notes are on the crystal's structure and ground state.", "r²SCAN binds monovalent Cu in halides too weakly against divalent Cu and the metal, by 0.3 to 0.5 eV for each Cu atom in our tests against measurement. So it makes the real CuCl, CuBr and CuI unstable, and halides with less Cu too stable.", "Without a U, the gap in r²SCAN+rVV10 of a compound with moments on an open d shell can be several times too narrow.", "r²SCAN+rVV10 can choose the wrong magnetic order, or give one to a crystal that really has none."], "caution": "Some of these results are doubtful; see the notes after them.", "structure": {"cell": {"a": 8.006, "b": 8.361, "c": 10.792, "alpha": 77.99, "beta": 75.22, "gamma": 72.41}, "sites": [["Cu", "1a", 0, 0, 0], ["C", "2i", 0.006, 0.7211, 0.6986], ["C", "2i", 0.0621, 0.2607, 0.516], ["C", "2i", 0.0899, 0.7047, 0.8813], ["C", "2i", 0.0911, 0.1877, 0.4045], ["C", "2i", 0.1538, 0.1764, 0.6137], ["C", "2i", 0.2034, 0.6347, 0.0603], ["C", "2i", 0.2151, 0.0304, 0.3906], ["C", "2i", 0.2454, 0.651, 0.1743], ["C", "2i", 0.2756, 0.0193, 0.6], ["C", "2i", 0.3074, 0.9473, 0.4883], ["C", "2i", 0.3452, 0.5108, 0.2414], ["C", "2i", 0.3632, 0.344, 0.078], ["C", "2i", 0.3889, 0.5187, 0.3662], ["C", "2i", 0.4051, 0.3561, 0.1903], ["O", "2i", 0.0924, 0.5663, 0.6968], ["N", "2i", 0, 0.1963, 0.2054], ["N", "2i", 0.1055, 0.7578, 0.9849], ["N", "2i", 0.2625, 0.4824, 0.0159], ["H", "2i", 0.033, 0.6169, 0.4748], ["H", "2i", 0.1326, 0.2323, 0.7003], ["H", "2i", 0.1969, 0.7737, 0.2074], ["H", "2i", 0.2397, 0.978, 0.3018], ["H", "2i", 0.3457, 0.9563, 0.6775], ["H", "2i", 0.3384, 0.6463, 0.3919], ["H", "2i", 0.3291, 0.4337, 0.4445], ["H", "2i", 0.407, 0.8273, 0.4768], ["H", "2i", 0.4039, 0.228, 0.0355], ["H", "2i", 0.4664, 0.5226, 0.6398], ["H", "2i", 0.4848, 0.2438, 0.2391], ["S", "2i", 0.197, 0.4907, 0.8663], ["Cl", "2i", 0.2799, 0.0397, 0.9269]], "relaxed_in": "r²SCAN+rVV10", "starting_structure": "a measured one from the Crystallography Open Database"}, "values": {"electron_mass_mₑ": 15, "electron_masses_by_direction_mₑ": {"along a": 6.3, "at 8° from the normal to the ac plane": 21, "normal to the ab plane": "over 50"}, "electron_density_of_states_mass_mₑ": 7.2, "effective_density_of_conduction_states_at_300_K_per_cm3": 4.9e+20, "conduction_bottom_at": "near k = (0.05, 0.3, 0.05)", "distance_to_the_next_conduction_band_of_its_spin_eV": 0.91, "distance_to_the_conduction_bottom_of_the_other_spin_eV": 0.99, "hole_mass_mₑ": 8.0, "hole_masses_by_direction_mₑ": {"at 8° from a": 3.8, "at 10° from b": 9.1, "normal to the ab plane": "over 50"}, "hole_density_of_states_mass_mₑ": 4.2, "effective_density_of_valence_states_at_300_K_per_cm3": 2.1e+20, "valence_top_at": "zone-boundary point k = (0.5, 0, 0)", "distance_to_the_next_valence_band_of_its_spin_eV": 0.47, "distance_to_the_valence_top_of_the_other_spin_eV": 0.53}, "ground_state": {"method": "r²SCAN+rVV10", "program": "dft", "energy_above_hull_meV_per_atom": 239, "magnetic_order": "ferromagnetic", "kind_of_order_is_decided_in_this_method": false}, "notes_on_the_results": {"notes": ["Electrons, whose edge lies at a point near k = (0.05, 0.3, 0.05): 6.33 mₑ along a, 21.4 at 8° from the normal to the ac plane and 1600 normal to the ab plane, with a harmonic mean of 14.6. Their density-of-states mass, that of one band with both spins which would hold as many carriers as all their valleys do, is 7.22 mₑ. At the edge's own wavevector, the next band of its spin lies 1.09 eV higher. Among the states within 0.1 eV of the edge, that vertical distance falls to about 0.91 eV. The other spin's edge lies about 0.99 eV higher.", "Holes, whose edge lies at the zone-boundary point k = (0.5, 0, 0): 3.76 mₑ at 8° from a, 9.12 at 10° from b and 4400 normal to the ab plane, with a harmonic mean of 7.98. Their density-of-states mass, that of one band with both spins which would hold as many carriers as all their valleys do, is 4.16 mₑ. At the edge's own wavevector, the next band of its spin lies 0.66 eV lower. Among the states within 0.1 eV of the edge, that vertical distance falls to about 0.47 eV. The other spin's edge lies about 0.53 eV lower.", "HSE06 puts the conduction bottom at zone-boundary point k = (0, 0.5, 0), so the electrons' masses may differ from these.", "HSE06 puts the valence top at zone-boundary point k = (0, 0, 0.5), so the holes' masses may differ from these.", "The gap of these bands, 1.46 eV, is well under HSE06's, 3.32, but HSE06 can overstate the gaps of such compounds, so either may be the nearer.", "The remaining notes are on the crystal's structure and ground state.", "Its volume ends 6% smaller than in the measured structure from which it began. The calculation leaves out thermal and zero-point expansion.", "The magnetic order is undecided, since the lowest states are too close to rank with confidence. The spins lie 8.0 Å or more apart and hardly couple, so they would be paramagnetic at all but the lowest temperatures.", "The gap depends on the order: in r²SCAN+rVV10 and on the same k-points, another state, with opposed spins and no net moment, has a gap that is 0.07 eV wider."], "on_the_method": {"known_error": "We have no test on magnets or on crystals of molecules or on bands as narrow as its electrons' and holes', whose masses depend strongly on the functional, and whose real carriers often hop as small polarons."}}, "run_times": {"this_property": ["r²SCAN+rVV10 single point with band energies, 5 runs (63 atoms, 80 k-points, spin-polarised): from 46 s (bands at 1 k-point) to 2.8 min (bands at 320 k-points) on 16 vCPUs (AMD EPYC), summing to 9.6 min.", "BoltzTraP2, band interpolation and Boltzmann transport (63 atoms, 2 bands, 282 irreducible k-points): 2 s on 4 vCPUs (AMD EPYC).", "Together these used 2.6 vCPU-hours."]}}